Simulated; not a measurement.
{"formula": "Cs3OsO5", "space_group": "Cmcm", "property": "Mössbauer parameters", "of": {"nucleus": "189Os"}, "method": {"name": "r²SCAN", "program": "dft", "known_error": "These runs use the DFT code's usual PAW data, as the ground state did."}, "notes": ["The parameters are for atoms at rest. Velocities are for the γ ray of 36.2 keV. The coupling is eQVzz, for the ground level's tabulated quadrupole moment Q of +860 mb (Stone, IAEA, INDC(NDS)-0833, 2021).", "The hyperfine field rests on the calculated magnetic order, leaves out its orbital and dipolar parts, which can be as large, and isn't given as a value. It has hardly been tested at this nucleus, and may be several times off.", "The isomer shift is against a source of ¹⁸⁹Ir, from the density at the nucleus by a straight line that is fitted to the measured shifts of 5 sites. So few sites, none of them in an alloy, make the known error itself unsure, and three of them are complex ions, which we calculated in salts of our own choice. We haven't compared this nucleus's calculated couplings with measured ones.", "Spin–orbit coupling is left out, which can move the gradients at and beside Os. In our tests it moved some heavy elements' by next to nothing, and Bi's in Bi₂Se₃ by over half.", "The gradients are those of the magnetic state, whose order, uneven filling of the orbitals or slight distortion can give a site a gradient or an asymmetry that the structure's symmetry forbids.", "The gradient at Os depends on how its open d shell is filled, which spin–orbit coupling, left out here, can change. In our tests on four salts of Fe with nearly degenerate d orbitals, the splittings were mostly 1.6 to 3 times too large.", "The remaining notes are on the crystal's structure and ground state.", "The magnetic orders were compared without spin–orbit coupling, which is strong on Os, and can change which is lowest.", "r²SCAN can choose the wrong magnetic order, or give one to a crystal that really has none."], "caution": "The crystal's structure or ground state is in some doubt; see the notes after the results.", "values": {"sites": {"Os": {"isomer_shift_mm_per_s": -2.22, "quadrupole_coupling_mm_per_s": -38.08, "Vzz_1e21_V_per_m2": -53.5, "asymmetry": 0.51, "Vzz_axis": "along a (towards a neighbouring O)", "contact_hyperfine_field_T": null}}}, "structure": {"cell": {"a": 9.757, "b": 8.721, "c": 9.121}, "sites": [["Cs", "4c", 0, 0.2014, 0.25], ["Cs", "8e", 0.2723, 0, 0], ["Os", "4c", 0, 0.7475, 0.25], ["O", "4c", 0, 0.5392, 0.25], ["O", "8f", 0, 0.1608, 0.5758], ["O", "8g", 0.1924, 0.7452, 0.25]], "relaxed_in": "r²SCAN", "starting_structure": "a guess, made by putting other elements into another crystal's structure, and relaxing or resizing it with learned potentials"}, "ground_state": {"method": "r²SCAN", "program": "dft", "energy_above_hull_meV_per_atom": 0, "magnetic_order": "antiferromagnetic"}, "notes_on_the_results": {"notes": ["At Os the calculation gives a contact hyperfine field of size 29.4 T.", "By Löwdin's projections in the DFT code, Os's d orbitals hold 5.54 electrons, and dxy + dx²−y² − (dxz + dyz)/2 − dz² is −0.20, with z along the axis of Vzz. These counts move charge from anions to cations, so they compare only between sites with like neighbours, and to about 0.03 electron. A positive imbalance makes Vzz more positive, but uneven p orbitals, which aren't counted, often outweigh it.", "The remaining notes are on the crystal's structure and ground state.", "Without a U, the gap in r²SCAN of a compound with moments on an open d shell can be several times too narrow."]}, "run_times": {"this_property": ["r²SCAN single point with electric field gradients (18 atoms, 108 k-points, spin-polarised): 3.5 min on 4 vCPUs (Intel Xeon).", "r²SCAN single point (18 atoms, 108 k-points, spin-polarised): 33 s on 16 vCPUs (AMD EPYC).", "Together these used 23 vCPU-minutes."]}}